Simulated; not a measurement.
{"formula": "Gd2Rh2Cd", "space_group": "Immm", "property": "orbital make-up of the electronic states", "method": {"name": "r²SCAN, with Löwdin's projections of the states", "program": "our DFT code", "known_error": "In our tests on 61 crystals, our DFT code and VASP agreed within 0.05 eV on a centre and 1 point on a share nine times in ten, but another choice of orbitals often changes a share by 10 to 60% of itself, and typically moves a centre by 0.1 eV, or by 0.3 for an early metal's d and 0.7 for a metal's p."}, "notes": ["Our DFT code projects the states on free atoms' orbitals, made orthogonal by Löwdin's method, and our own script averages over energy, so counts and shares are approximate.", "A shell's centre is the mean energy of the middle 80% of its filled states, over all its element's atoms, and its marks are the means around their 10% and 90% points. Its count includes its share of the bonds, so a formally empty shell has one too.", "In our tests against measurement (in arXiv:1505.05245 and arXiv:2007.11150), r²SCAN put the d states of Zn and Cd 1.6 to 3.2 eV too high.", "r²SCAN puts Gd's filled 4f states about 3 eV too high, and its empty ones too low.", "Energies are from the Fermi level, and states are counted down to −12 eV, or −17 for Gd 5d and Cd 4d. A shell may have gaps between its marks, so its centre is a mean and needn't be a level. Weight in a distant band can pull a mark far out, and the centre too.", "Densities of states are of both spins, and are converged to about 5%, except beside narrow peaks and in dips. Those at the Fermi level are averaged over about 0.1 eV, so beside a steep edge they take in its tail.", "The rest of the states lies in shells that aren't named, such as most elements' outer s, or in no orbital, as between the atoms. Most metals' empty p shells aren't projected on, so their neighbours' counts and shares take in part of that weight.", "The d shell of Gd is wide enough to take in part of the neighbours' states, so its weight in the filled states and at the Fermi level can be too high.", "These states are calculated without spin–orbit coupling, which would split Gd 4f.", "The remaining notes are on the crystal's structure and ground state.", "r²SCAN can choose the wrong magnetic order in a metal."], "structure": {"cell": {"a": 4.42, "b": 5.936, "c": 8.153}, "sites": [["Gd", "4i", 0, 0, 0.2937], ["Rh", "4g", 0, 0.2773, 0], ["Cd", "2b", 0, 0.5, 0.5]], "relaxed_in": "r²SCAN", "starting_structure": "a calculated one from the Alexandria database"}, "values": {"filled_shells": {"Gd 5d": {"electrons_per_atom": 2.1, "centre_eV": -2.32, "lower_mark_eV": -4.4, "upper_mark_eV": -0.4}, "Gd 4f": {"electrons_per_atom": 7.1, "centre_eV": -5.29, "lower_mark_eV": -5.4, "upper_mark_eV": -5.2}, "Rh 4d": {"electrons_per_atom": 8.5, "centre_eV": -2.3, "lower_mark_eV": -3.4, "upper_mark_eV": -1.1}, "Cd 4d": {"electrons_per_atom": 9.9, "centre_eV": -9.08, "lower_mark_eV": -9.1, "upper_mark_eV": -9.0}}, "states_at_the_fermi_level_per_eV_per_atom": 0.55, "mean_states_per_eV_per_atom_in_ranges_from_the_fermi_level": {"−1.5 to 0 eV": 0.69, "−0.3 to 0 eV": 0.57, "0 to 0.3 eV": 0.58, "0 to 1.5 eV": 0.77}, "shares_at_the_fermi_level_percent": {"Gd 5d": 44, "Rh 4d": 28, "Gd 4f": 2, "the rest": 26}, "states_at_the_fermi_level_per_eV_per_atom_of_its_element": {"Gd 5d": 0.61, "Gd 4f": 0.025, "Rh 4d": 0.38, "Cd 4d": 0.014}}, "ground_state": {"method": "r²SCAN", "program": "our DFT code", "energy_above_hull_meV_per_atom": 1, "magnetic_order": "ferromagnetic"}, "notes_on_the_results": {"notes": ["Within 1.5 eV of the Fermi level the density of states, per eV and atom and averaged over about 0.1 eV, is highest (1.37) at the lower end of that range. Within 1.5 eV of the Fermi level it is lowest (0.42) at −0.55 eV."]}, "run_times": {"this_property": ["Our DFT code, r²SCAN single point with density of states (5 atoms, 10×10×10 k-mesh, 19×19×19 k-mesh for the density of states, spin-polarised): 1.9 min on 16 vCPUs (Intel Xeon)."]}}